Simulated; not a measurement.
{"formula": "Na4La3YTe8", "space_group": "R-3m", "property": "Bader charges", "method": {"name": "r²SCAN+rVV10, with Bader's analysis of the density", "program": "our DFT code", "known_error": "In our tests on over 100 crystals, our DFT code's and VASP's mean charges of an element differed by 0.01 e in the median, and by about 0.3 e at most, in perchlorates, where our DFT code's match a calculation with all the electrons."}, "notes": ["A Bader charge is not an oxidation state: in a salt it's usually smaller, and in an alloy it also counts how the atoms share the space.", "Our own script averages the atoms' charges, and gives any maximum of the density on a bond between two like atoms of a non-metal or metalloid to those atoms.", "The values leave out spin–orbit coupling.", "The remaining notes are on the crystal's structure and ground state.", "The gap in r²SCAN+rVV10 is typically 20 to 30% too narrow, by our tests.", "With spin–orbit coupling a gap in r²SCAN+rVV10 is usually too narrow, so it needn't be nearer the real one than the gap without."], "structure": {"cell": {"a": 9.126, "c": 22.226}, "sites": [["Na", "3a", 0, 0, 0], ["Na", "9e", 0.5, 0, 0], ["La", "9d", 0.5, 0, 0.5], ["Y", "3b", 0, 0, 0.5], ["Te", "6c", 0, 0, 0.2492], ["Te", "18h", 0.1616, 0.8384, 0.5806]], "relaxed_in": "r²SCAN+rVV10", "starting_structure": "a calculated one from the Alexandria database"}, "values": {"mean_charges_e": {"Na": 0.86, "La": 1.75, "Y": 1.89, "Te": -1.32}, "mean_basin_volumes_Å3": {"Na": 10.3, "La": 23.4, "Y": 16.9, "Te": 50.8}}, "ground_state": {"method": "r²SCAN+rVV10", "program": "our DFT code", "energy_above_hull_meV_per_atom": 5, "magnetic_order": "none"}, "run_times": {"this_property": ["Our DFT code, r²SCAN+rVV10 single point with Bader charges (16 atoms, 4×4×4 k-mesh): 63 s on 4 vCPUs (Intel Xeon)."]}}